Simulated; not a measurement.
{"formula": "KBaPO4", "space_group": "Pnma", "property": "large polarons", "method": {"name": "r²SCAN, by Fröhlich's model and Feynman's solution of it, from the band masses, the Born charges and the vibrations at Γ", "program": "dft", "known_error": "In our tests on six simple semiconductors and halides, the electrons' coupling lay within 20% of the value that follows from measurements in five (listed by Devreese, arXiv:cond-mat/0004497) and was half of it in CuCl (whose measured phonon we took from memory), and holes, edges of d or f bands and compounds of Pb, Bi or Po weren't tested."}, "notes": ["Masses are in electron masses, at the polar phonons' energy from each band edge, and α is the Fröhlich coupling. The model leaves out short-range forces, which can trap a carrier whatever its α.", "Here k is in the reciprocal vectors of the cell that is given.", "The remaining notes are on the crystal's structure and ground state.", "The gap in r²SCAN is typically 20 to 30% too narrow, by our tests."], "values": {"electron_frohlich_coupling": 3.36, "electron_polaron_binding_meV": 152, "electron_polaron_mass_m_e": 1.0, "hole_frohlich_coupling": null, "hole_polaron_binding_meV": null, "hole_polaron_mass_m_e": null, "mean_longitudinal_polar_phonon_meV": 43}, "structure": {"cell": {"a": 7.713, "b": 5.661, "c": 10.004}, "sites": [["K", "4c", 0.1606, 0.25, 0.0853], ["Ba", "4c", 0.4902, 0.25, 0.8062], ["P", "4c", 0.2362, 0.25, 0.4178], ["O", "4c", 0.0354, 0.25, 0.4152], ["O", "4c", 0.3016, 0.25, 0.5645], ["O", "8d", 0.1966, 0.5261, 0.8467]], "relaxed_in": "r²SCAN", "starting_structure": "a measured one from the Crystallography Open Database"}, "ground_state": {"method": "r²SCAN", "program": "dft", "energy_above_hull_meV_per_atom": 0, "magnetic_order": "none"}, "notes_on_the_results": {"notes": ["ε∞ is 2.75 and ε₀ is 9.44, and 1/ε∞ − 1/ε₀, as a mean over directions, is 0.258. The longitudinal polar modes that screen most lie between 31 and 135 meV. One mean stands for them only roughly.", "Electrons, at Γ: the conductivity mass is 0.49, and α uses ⟨√m⟩² = 0.49. Summed over the polar modes, α is 3.36, and with a mean phonon of 43 meV the length √(ħ/2mω) is 13.4 Å. The polaron is bound by 152 meV, and its mass is 1.0.", "Holes, at Γ: the conductivity mass is 3.6, and α uses ⟨√m⟩² = 3.9, over 2 bands. Summed over the polar modes, α is 9.43, and with a mean phonon of 43 meV the length √(ħ/2mω) is 4.8 Å. The polaron is bound by 533 meV, and its mass is 520. With the band's anisotropy, the coupling is taken to add to the polaron's mass as α = 10.50 would in a round band. The bands' mixing, which is left out, would make the polaron heavier. By direction and band, the masses run from about 2.1 to 8.5 or more, so one mass stands for them only roughly. The polaron's binding and mass are unsure, since so strongly coupled a carrier may well trap itself and hop, which a large polaron's model doesn't describe. None of these numbers for the holes counts as a value, since in r²SCAN another valley at the zone-boundary point k = (0, 0.5, 0.5), or a flat stretch of the band, lies within 0.05 eV of their edge, and the model leaves that out."]}, "run_times": {"this_property": ["r²SCAN DFPT Γ-point phonons, permittivity and Born charges with their ground state (28 atoms, 24 k-points, further k-points of its own for the field's response): 64 s on 16 vCPUs (AMD EPYC).", "r²SCAN single point with band energies, 3 runs (28 atoms, 24 k-points): from 7 s (bands at 14 k-points) to 11 s (bands at 56 k-points) on 16 vCPUs (AMD EPYC), summing to 26 s.", "Together these used 24 vCPU-minutes."]}}